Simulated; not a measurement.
{"formula": "Sc6AgTe2", "space_group": "P-62m", "property": "orbital make-up of the electronic states", "method": {"name": "r²SCAN, with Löwdin's projections of the states", "program": "our DFT code", "known_error": "In our tests on 61 crystals, our DFT code and VASP agreed within 0.05 eV on a centre and 1 point on a share nine times in ten, but another choice of orbitals often changes a share by 10 to 60% of itself, and typically moves a centre by 0.1 eV, or by 0.3 for an early metal's d and 0.7 for a metal's p."}, "notes": ["Our DFT code projects the states on free atoms' orbitals, made orthogonal by Löwdin's method, and our own script averages over energy, so counts and shares are approximate.", "A shell's centre is the mean energy of the middle 80% of its filled states, over all its element's atoms, and its marks are the means around their 10% and 90% points. Its count includes its share of the bonds, so a formally empty shell has one too.", "Energies are from the Fermi level, and states are counted down to −12 eV, or −17 for Sc 3d, Te 5s and Te 5p. A shell may have gaps between its marks, so its centre is a mean and needn't be a level. Weight in a distant band can pull a mark far out, and the centre too.", "Densities of states are of both spins, and are converged to about 5%, except beside narrow peaks and in dips. Those at the Fermi level are averaged over about 0.1 eV, so beside a steep edge they take in its tail.", "The rest of the states lies in shells that aren't named, such as most elements' outer s, or in no orbital, as between the atoms. Most metals' empty p shells aren't projected on, so their neighbours' counts and shares take in part of that weight.", "The d shell of Sc is wide enough to take in part of the neighbours' states, so its weight in the filled states and at the Fermi level can be too high.", "These states are calculated without spin–orbit coupling, which would split Te 5p."], "caution": "The crystal's structure or ground state is in some doubt; see the notes after the results.", "values": {"filled_shells": {"Sc 3d": {"electrons_per_atom": 2.0, "centre_eV": -1.34, "lower_mark_eV": -5.0, "upper_mark_eV": -0.2}, "Ag 4d": {"electrons_per_atom": 9.7, "centre_eV": -5.72, "lower_mark_eV": -6.0, "upper_mark_eV": -5.4}, "Te 5s": {"electrons_per_atom": 1.7, "centre_eV": -12.76, "lower_mark_eV": -13.2, "upper_mark_eV": -11.2}, "Te 5p": {"electrons_per_atom": 4.5, "centre_eV": -4.61, "lower_mark_eV": -5.8, "upper_mark_eV": -2.7}}, "states_at_the_fermi_level_per_eV_per_atom": 0.9, "mean_states_per_eV_per_atom_in_ranges_from_the_fermi_level": {"−1.5 to 0 eV": 0.82, "−0.3 to 0 eV": 1.1, "0 to 0.3 eV": 0.88, "0 to 1.5 eV": 1.02}, "shares_at_the_fermi_level_percent": {"Sc 3d": 87, "Te 5p": 1, "Ag 4d": 1, "the rest": 11}, "states_at_the_fermi_level_per_eV_per_atom_of_its_element": {"Sc 3d": 1.18, "Ag 4d": 0.06, "Te 5s": 0.003, "Te 5p": 0.043}}, "structure": {"cell": {"a": 7.854, "c": 3.817}, "sites": [["Sc", "3f", 0.3972, 0, 0], ["Sc", "3g", 0.7454, 0, 0.5], ["Ag", "1a", 0, 0, 0], ["Te", "2d", "1/3", "2/3", 0.5]], "relaxed_in": "r²SCAN", "starting_structure": "a calculated one from the Open Quantum Materials Database"}, "ground_state": {"method": "r²SCAN", "program": "our DFT code", "energy_above_hull_meV_per_atom": 20, "magnetic_order": "ferromagnetic", "kind_of_order_is_decided_in_this_method": false}, "notes_on_the_results": {"notes": ["Within 1.5 eV of the Fermi level the density of states, per eV and atom and averaged over about 0.1 eV, is highest (1.41) at +1.45 eV. Within 1.5 eV of the Fermi level it is lowest (0.43) at −0.95 eV.", "The remaining notes are on the crystal's structure and ground state.", "Another structure of this formula, a measured one (COD 4331402) in space group Pnma, lies 14 meV per atom below the crystal.", "The magnetic order is undecided, since the lowest states are too close to rank with confidence. DFT often gives a metal weak moments that the real one lacks, so this one's may not be real."]}, "run_times": {"this_property": ["Our DFT code, r²SCAN single point with density of states (9 atoms, 225 k-points, 1,700-point k-mesh for the density of states, spin-polarised): 45 s on 16 vCPUs (AMD EPYC)."]}}